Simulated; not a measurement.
{"formula": "V6FeRu", "space_group": "Cmmm", "property": "magnetocrystalline anisotropy and orbital moments", "method": {"name": "r²SCAN with spin–orbit coupling, in the projected form, by second variation, summed by tetrahedra", "program": "dft", "known_error": "On 20 ferromagnetic metals in our tests, given their measured structures and orders, it had the measured easy direction for 16 and the anisotropy constant within a factor of two for 10, but another order can reverse its sign. r²SCAN has no unique form for spins that can tilt. On 60 random magnets with small cells, in the DFT code but with smearing, older PAW data and coarser k-meshes, the spin–orbit part in its multicollinear form, which we trust less, differed from the projected form's by a median of 21%, and had the other sign for 6. In the projected form, second variation came within 10% of self-consistent runs for 56 of the 58 of those that had both."}, "notes": ["The anisotropy is for 0 K, and includes the dipolar energy. We haven't tested the orbital moments against measurements.", "An element's sites are numbered as they come in the structure.", "The remaining notes are on the crystal's structure and ground state.", "r²SCAN puts the magnetic metals Cr, Fe and Co too low in energy beside many of their compounds, so one that has been made can seem unstable, most of all where that element is among its competing phases.", "r²SCAN can give a metal moments that are too large, or that the real one lacks, and can choose the wrong order."], "caution": "Some of these results are doubtful; see the notes after them.", "structure": {"cell": {"a": 5.881, "b": 8.353, "c": 4.17}, "sites": [["V", "4e", 0.25, 0.25, 0], ["V", "4h", 0.2466, 0, 0.5], ["V", "4j", 0, 0.2479, 0.5], ["Fe", "2a", 0, 0, 0], ["Ru", "2b", 0.5, 0, 0]], "relaxed_in": "r²SCAN", "starting_structure": "a calculated one from the Alexandria database"}, "values": {"anisotropy_constant_MJ_per_m3": 0.0058, "anisotropy_energy_meV_per_magnetic_atom": 0.0037, "easy_axis": "a", "hard_axis": "b", "direction_is_clear_of_the_k_point_error": false, "orbital_moments_μB": {"spins along a": {"V1": -0.01, "V2": -0.01, "V3": -0.003, "Fe": 0.029, "Ru": 0.006}, "spins along c": {"V1": -0.015, "V2": -0.006, "V3": -0.003, "Fe": 0.028, "Ru": 0.006}}}, "ground_state": {"method": "r²SCAN", "program": "dft", "energy_above_hull_meV_per_atom": 28, "magnetic_order": "ferrimagnetic"}, "notes_on_the_results": {"notes": ["Spin–orbit coupling is added to the collinear state by second variation. In r²SCAN the spin moments within atomic spheres are V1 −0.43, V2 −0.46, V3 0.40, Fe 1.51, Ru 0.16 μB. The magnetic atoms are taken to be those of Fe.", "The easiest direction comes out as a. Spins along c cost 0.0037 meV per magnetic atom more, and along b, the hardest, 0.0293. The barrier between the first two is K = 0.0058 MJ/m³, to within about 0.0268 from the k-points and how they are summed. K is too near its error, so which direction is easier isn't settled.", "In meV per magnetic atom, the energy along c less that along a is made of −0.0039 from spin–orbit coupling in second variation with smearing, +0.0091 from removing the smearing and −0.0014 from the dipolar fields between the atoms (without a sample's shape). Half the change in each element's spin–orbit energy is V −0.0511, Fe +0.0256, Ru +0.0178. That splits what two elements cause together equally between them, and would add up to the first part if second order were exact. The shares leave out what removing the smearing adds, so they are at best a rough guide to which element causes the anisotropy.", "Orbital moments are means over a site's atoms, projected on orthogonalised (Löwdin) atomic orbitals, in second variation, and positive where parallel to the atom's spin.", "The elements' parts nearly cancel, so second variation may be far off a self-consistent result.", "The dipolar part is summed over the spin density of the run without spin–orbit coupling. It leaves out each atom's field on itself, taking an atom to be all the points that lie nearest to it. With touching spheres as the atoms, it would be −0.0012 meV per magnetic atom, in place of −0.0014.", "In its projected form, r²SCAN sees the spin density only along the direction that is being tested, so a tilt of the spins away from that direction has no exchange field.", "The moments in this calculation differ from the ground state's by up to 0.11 μB, so it may be in another electronic state, with another anisotropy.", "The finest k-mesh has 4,096 points. The directions' energies are summed on it by tetrahedra, which have no smearing but converge more slowly with the k-mesh. The density, the spin and orbital moments and the elements' shares have a Gaussian smearing of 0.1 eV. The PAW data and the cutoff, of 561 eV, are the defaults of the DFT code."]}, "run_times": {"this_property": ["r²SCAN single point (8 atoms, 512 k-points, spin-polarised): 81 s on 4 vCPUs (Intel Xeon).", "NumPy and SciPy, dipolar sum over the spin density: 9 s on 4 vCPUs (Intel Xeon).", "r²SCAN single point with force-theorem magnetic anisotropy, continued from the converged state (8 atoms, 512 k-points, 4,096-point k-mesh for the non-self-consistent bands, spin-polarised): 13 min on 4 vCPUs (Intel Xeon).", "Together these used 60 vCPU-minutes."]}}